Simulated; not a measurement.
{"formula": "CuRuF5", "space_group": "Imm2", "property": "plasma frequency and Fermi velocity", "method": {"name": "r²SCAN", "program": "The DFT code and BoltzTraP2 26.3.1", "known_error": "In our tests on 28 metals, its plasma frequencies missed the measured ones by 13% in the median and were mostly too high, most of all in the magnets Fe and FeSn, at 1.7 and 2.6 times the measured."}, "notes": ["BoltzTraP2 interpolated the bands from 911 irreducible k-points. The sums over the Fermi surface are at 300 K, without spin–orbit coupling. The plasma frequency is Drude's, unscreened. All electrons are taken to have one mean free path λ, which isn't calculated. Correlations that make electrons heavier are left out.", "These are the figures of the magnetic order that is given, and can change much with that order.", "The remaining notes are on the crystal's structure and ground state.", "Without a U, r²SCAN can turn an insulating oxide or halide with moments into a metal.", "r²SCAN can give a metal moments that are too large, or that the real one lacks, and can choose the wrong order."], "caution": "The crystal's structure or ground state is in some doubt; see the notes after the results.", "values": {"plasma_frequency_eV": 1.51, "rms_fermi_velocity_1e5_m_per_s": 1.81, "resistivity_times_mean_free_path_1e-16_ohm_m2": 40.1, "lowest_plasma_frequency_eV": 0.73, "highest_plasma_frequency_eV": 1.99, "resistivity_times_mean_free_path_along_best_axis_1e-16_ohm_m2": 23.0, "resistivity_times_mean_free_path_along_worst_axis_1e-16_ohm_m2": 155, "spin_polarisation_of_current_percent": -100}, "structure": {"cell": {"a": 6.435, "b": 7.603, "c": 3.934}, "sites": [["Cu", "2a", 0, 0, 0], ["Ru", "2b", 0, 0.5, 0.0635], ["F", "2b", 0, 0.5, 0.5636], ["F", "4c", 0.199, 0, 0.5611], ["F", "4d", 0, 0.2446, 0.0835]], "relaxed_in": "r²SCAN", "starting_structure": "a calculated one from the Alexandria database"}, "ground_state": {"method": "r²SCAN", "program": "dft", "energy_above_hull_meV_per_atom": 90, "magnetic_order": "ferromagnetic"}, "notes_on_the_results": {"notes": ["The plasma frequency is 1.99 eV along c, 1.54 along b and 0.73 along a, with a root mean square of 1.51.", "The resistivity times λ is 23.0 × 10⁻¹⁶ Ω m² along c, 40.1 along b and 155 along a, with a harmonic mean of 40.1.", "The mean plasma frequency is 0.00 eV for the majority spin and 1.51 eV for the minority spin, which add in squares. In these sums the two spins have 0.00 and 0.37 states per eV and atom. With one relaxation time, the current's spin polarisation is 100%, in favour of the minority spin.", "The remaining notes are on the crystal's structure and ground state.", "The ground state leaves out spin–orbit coupling, which is strong on Ru, and can change or remove the moments, and with them the order and any gap."]}, "run_times": {"this_property": ["r²SCAN single point with band energies, 5 runs (7 atoms, 1,152 k-points, spin-polarised): from 18 s (bands at 136 k-points) to 33 s (bands at 911 k-points) on 16 vCPUs (AMD EPYC), summing to 2.1 min.", "BoltzTraP2, band interpolation and Boltzmann transport, 3 runs (7 atoms, 5 bands): from 4 s (136 irreducible k-points) to 7 s (911 irreducible k-points) on 4 vCPUs (AMD EPYC), summing to 15 s.", "Together these used 35 vCPU-minutes."]}}